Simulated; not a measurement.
{"material": "amorphous Y₃₉Hf₃₁Zr₃₀ oxide", "nominal_atomic_percent": {"Hf": 11.05, "O": 64.35, "Y": 13.9, "Zr": 10.7}, "how_its_cells_were_made": "The learned potential PET-MAD-S 1.6 cooled 6 melts of about 100 atoms (starting temperature 4300 to 4500 K) at 96 to 290 K/ps, with its pressure corrected to DFT's, to 45% of their starting temperature, and then to 300 K in a few ps. VASP, in r²SCAN+rVV10 without spin, then relaxed each glass's atoms and volume at 0 K. Springs kept the hot anions from pairing. So fast a quench leaves more disorder than a real glass has, and the composition may really crystallise or unmix.", "cell": "Number 4 of 6. One cell's values scatter about the glass's.", "atoms_in_the_cell": {"Hf": 11, "O": 65, "Y": 14, "Zr": 11}, "structure": {"method": "A learned potential's quench, last relaxed in r²SCAN+rVV10 by our DFT code.", "cubic_cell_side_angstrom": 10.891, "positions_angstrom": {"Hf": [[4.11, 2.87, 5.38], [4.57, 5.15, 10.75], [2.69, 1.83, 10.61], [1.91, 3.16, 3.04], [0.94, 0.13, 1.72], [0.15, 5.82, 3.01], [6.25, 8.16, 8.87], [9.18, 2.16, 3.15], [9.61, 7.97, 0.35], [6.08, 8.46, 5.24], [8.03, 4.57, 1.1]], "O": [[10.09, 9.44, 7.45], [10.64, 9.37, 4.44], [9.79, 0.25, 2.06], [4.48, 1.17, 9.72], [10.18, 6.99, 9.6], [4.83, 6.62, 9.26], [6.35, 4.01, 0.14], [5.12, 10.22, 5.51], [7.55, 3.96, 7.69], [7.68, 1.22, 7.17], [4.99, 1.72, 6.76], [0.11, 6.74, 1.19], [1.39, 3.22, 9.73], [2.08, 10.03, 3.13], [4.19, 8.05, 4.21], [4.84, 6.07, 1.74], [9.41, 4.37, 2.74], [2.62, 10.61, 0.21], [10.19, 1.32, 8.41], [7.62, 0.77, 3.14], [1.78, 7.07, 3.23], [0.89, 4.46, 4.41], [5.41, 4.63, 5.57], [6.41, 6.78, 4.02], [8.71, 6.38, 6.4], [0.43, 1.8, 6.15], [0.6, 1.09, 10.87], [3.76, 3.44, 0.44], [9.45, 0.74, 4.8], [10.73, 4.11, 7.38], [8.21, 3.02, 4.77], [0.37, 9.27, 0.84], [0.71, 7.14, 5.93], [4.29, 8.93, 1.46], [2.57, 1.66, 1.79], [1.78, 5.83, 8.25], [9.26, 9.78, 10.1], [8.42, 2.4, 1.24], [3.07, 6.04, 5.36], [1.87, 8.44, 9.77], [5.17, 1.73, 3.98], [6.39, 9.43, 3.36], [7.79, 1.13, 9.8], [8.03, 9.12, 5.31], [4.92, 4.16, 8.73], [5.49, 0.58, 1.31], [6.77, 4.33, 2.74], [2.09, 10.18, 5.79], [8.41, 8.96, 1.78], [9.49, 4.38, 10.41], [7.27, 6.44, 8.87], [6.45, 9.11, 10.7], [4.44, 9.25, 8.94], [1.1, 4.36, 1.69], [0.37, 1.78, 3.17], [8.05, 6.57, 0.89], [2.62, 3.52, 6.73], [2.79, 6.21, 10.81], [5.75, 7.31, 6.87], [9.57, 6.83, 3.95], [2.57, 1.79, 4.6], [2.14, 0.78, 8.51], [3.79, 3.96, 3.46], [3.08, 8.29, 6.91], [7.06, 9.55, 7.78]], "Y": [[5.38, 2.81, 2.01], [0.83, 5.31, 10.46], [7.71, 0.08, 0.86], [8.0, 5.24, 4.4], [9.28, 2.54, 6.57], [2.22, 8.01, 1.24], [6.74, 0.9, 5.23], [0.64, 10.13, 9.47], [9.14, 5.53, 8.4], [4.36, 10.49, 3.22], [9.76, 2.26, 10.34], [6.34, 7.83, 1.83], [3.73, 10.54, 7.23], [6.17, 2.29, 8.69]], "Zr": [[2.99, 7.36, 8.66], [8.63, 10.63, 8.3], [4.6, 10.23, 10.78], [8.79, 9.91, 3.54], [1.48, 5.25, 6.3], [2.26, 8.21, 4.98], [4.54, 5.88, 3.91], [9.77, 8.03, 5.91], [1.27, 2.47, 7.82], [0.75, 0.41, 4.83], [5.99, 5.33, 7.56]]}}, "density": {"method": "The volume that VASP's r²SCAN+rVV10 gave after the learned potential's quench.", "known_error": "It was 4% from the measured density (root mean square) in 45 oxide glasses and dense films.", "g_per_cm3": 6.75}, "thermal_conductivity": {"method": "Calculated by the harmonic theory of Allen and Feldman, in r²SCAN+rVV10 without spin, by our plane-wave PAW DFT code. That relaxed the cell's atoms again at its volume, to 0.003 eV/Å, and found its force constants by perturbation theory, at 500 eV and Γ. They were interpolated to 4×4×4 wavevectors, with the long-ranged forces of the Born charges. A mode's diffusivity sums its couplings to the others by the heat flux, and we gave that sum's delta function a Gaussian's standard deviation of 1.1 meV, which is four spacings of the lower half of the modes. The modes have Bose–Einstein statistics, and the structure is frozen at every temperature. Anharmonicity, the long free paths of sound waves, any electrons' heat and a film's interfaces are left out.", "known_error": "It usually reads low, and it failed its check on films. For about 55 bulk oxide glasses at room temperature, it gave a median 0.8 of the measured value, and 0.65 to 1.1 for eight in ten. About a quarter of those were measured as diffusivities, which we multiplied by our own heat capacities. For 19 oxide and nitride films the median was 0.8 too, but that range was 0.5 to 1.6, and it predicted the changes between one laboratory's films no better than assuming none. In–Zn and In–Ga–Zn oxides read 0.45 to 0.75, and no oxide of Hf or Zr could be checked. Other temperatures are nearly unchecked, and the cold values can be much lower still, as Si₃N₄'s was at 100 K.", "cautions": ["Some of these results are doubtful; see the notes after them."], "at_300_k_w_per_m_k": 0.97, "along_x_y_and_z_at_300_k_w_per_m_k": [0.932, 1.06, 0.918], "by_temperature_w_per_m_k": {"100 K": 0.486, "150 K": 0.68, "200 K": 0.815, "250 K": 0.907, "300 K": 0.97, "400 K": 1.05, "500 K": 1.09, "600 K": 1.11}, "notes_on_the_results": {"cautions": ["In this cell, the Bragg reflections are near or over our limit for a glass, so there may be some crystalline order."]}}, "dielectric_response": {"method": "Perturbation theory in r²SCAN+rVV10 by our DFT code, on a shifted 2×2×2 mesh, with the ions' part from the harmonic modes at Γ. One soft mode can dominate that part in a cell.", "known_error": "These weren't themselves checked against measurements. In 356 oxide cells both constants were a median 2% above those of a method in VASP, whose static constant erred by about 25% against measured oxides. That one was 1.6 to 1.8 times too high for five of nine films with much La or Zr, and only 0.4 to 0.6 of the four highest measured constants, those of Nb₂O₅, SrTa₂O₆, LaLuO₃ and a bismuth borate.", "electronic_dielectric_constant": 4.4, "static_dielectric_constant": 22.2, "mean_born_charges_e": {"Hf": 4.98, "O": -2.55, "Y": 3.91, "Zr": 5.1}}, "notes_on_the_results": {"remarks": ["2 of the 6 melts showed Bragg peaks at first, and ended amorphous only when cooled again, faster."]}, "run_times": ["r²SCAN+rVV10 relaxation, perturbation theory with a field and Allen–Feldman sums in our DFT code (101 atoms): 664 s on 16 vCPUs (AMD EPYC)."]}